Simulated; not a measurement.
{"formula": "ZnAl2VO6", "space_group": "C2/c", "property": "electronic permittivity and Born charges", "method": {"name": "HSE06 perturbation theory, with the ions held, on the structure from r²SCAN+U (U = 1 eV on V), in its magnetic order", "program": "dft", "known_error": "In our tests of HSE06 on 15 magnetic insulators, beside four in which it gave no value or didn't finish, the electronic permittivity was typically 6% from the measured one, and no crystal's mean error was much over 10%, except in two compounds of Eu, whose values were 20 and 51% too high."}, "notes": ["The indices and the reflectance, at normal incidence, hold well below the gap and above the vibrations, and the polarisability is by Clausius and Mossotti's relation. A single permittivity is a mean over directions, and the single index and the reflectance follow from the mean electronic permittivity. The principal indices are listed lowest first, and the birefringence is their spread.", "Tensors have x along a and y in the plane of a and b, and a Born tensor is that of the atom at its site's listed position, with a row for each direction of the field. An element's sites are numbered in the structure's order.", "The structure's stability wasn't tested in HSE06.", "The remaining notes are on the crystal's structure and ground state.", "r²SCAN+U can choose the wrong magnetic order, or give one to a crystal that really has none.", "A U can give moments to a compound with one d electron that really has none, as it does the metal SrVO₃, and VO₂, whose ions really pair."], "caution": "Some of these results are doubtful; see the notes after them.", "structure": {"cell": {"a": 10.142, "b": 8.097, "c": 5.672, "beta": 111.24}, "sites": [["Zn", "4e", 0, 0.2041, 0.25], ["Al", "8f", 0.2163, 0.0885, 0.7506], ["V", "4e", 0, 0.5977, 0.25], ["O", "8f", 0.0957, 0.3951, 0.1408], ["O", "8f", 0.1431, 0.2877, 0.7383], ["O", "8f", 0.1484, 0.0404, 0.4272]], "relaxed_in": "r²SCAN+U (U = 1 eV on V)", "starting_structure": "a calculated one from the Alexandria database"}, "values": {"electronic_permittivity": 3.61, "refractive_index": 1.9, "principal_refractive_indices": [1.856, 1.863, 1.979], "birefringence": 0.124, "reflectance_below_the_gap": 0.096, "electronic_polarisability_Å3_per_formula_unit": 12.1, "electronic_permittivity_tensor": [[3.89, 0, -0.1], [0, 3.47, 0], [-0.1, 0, 3.47]], "born_charges_e": [{"site": "Zn", "mean": 2.22, "tensor": [[1.96, 0, -0.12], [0, 2.57, 0], [0.05, 0, 2.15]]}, {"site": "Al", "mean": 3.03, "tensor": [[3.3, -0.88, 0.23], [-0.3, 3.0, -0.25], [0.17, 0.04, 2.78]]}, {"site": "V", "mean": 4.48, "tensor": [[6.0, 0, -0.82], [0, 3.39, 0], [-0.77, 0, 4.07]]}, {"site": "O1", "mean": -2.1, "tensor": [[-2.08, 0.16, 0.06], [0.31, -1.82, -0.18], [0.11, -0.05, -2.4]]}, {"site": "O2", "mean": -2.3, "tensor": [[-3.28, 1.65, 0.1], [1.2, -2.25, -0.03], [0.13, -0.13, -1.37]]}, {"site": "O3", "mean": -1.98, "tensor": [[-1.91, 0.45, 0.08], [0.46, -1.91, -0.2], [-0.05, -0.07, -2.11]]}]}, "ground_state": {"method": "r²SCAN+U", "program": "dft", "energy_above_hull_meV_per_atom": 104, "magnetic_order": "ferromagnetic"}, "notes_on_the_results": {"notes": ["Where the gap without exact exchange is narrow or closed, as it is here, HSE06's electronic permittivity can be far off."]}, "run_times": {"this_property": ["HSE06 single point (20 atoms, 36 k-points, spin-polarised): 74 s on 16 vCPUs (AMD EPYC).", "HSE06 DFPT permittivity and Born charges with their ground state (20 atoms, 36 k-points, further k-points of its own for the field's response, spin-polarised): 5.8 min on 32 vCPUs (Intel Xeon).", "Together these used 3.4 vCPU-hours."]}}